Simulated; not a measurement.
{"formula": "FeP4", "space_group": "P2_1/c", "property": "point defect", "of": {"defect": "As on P's site", "site": ["P", "4e", 0.0725, 0.7249, 0.8644]}, "method": {"name": "r²SCAN supercell at one k-point, searched from several starting structures in PBEsol, corrected for its size, and set against HSE06's band edges", "program": "VASP 6.6.1, with our DFT code for the band edges and the permittivity, and pydefect 0.10.1 for the correction", "known_error": "This sort of defect wasn't checked systematically, but donors' levels deeper than 0.1 eV were 0.4 eV from measured ones on average, and anion vacancies' 0.6 eV; formation energies were 0.5 eV off for Schottky and Frenkel pairs, nearly all in halides, and a like calculation of neutral oxygen vacancies was 0.8 eV off."}, "notes": ["An electron that might trap itself beside it wasn't sought. Only the nearest neighbours are listed, so longer bonds may be left out. HSE06 may make the gap of a non-magnetic compound of Fe far too wide, as it does pyrite's by over 1 eV, so levels may lie nearer one edge or both than is given. The edges' error also passes into the formation energies of charged states, and of those with a shallow or localised carrier.", "The remaining notes are on the crystal's structure and ground state.", "A real form can lie above another if it is made at high pressure or temperature. DFT can also misrank two forms, as r²SCAN puts rutile above anatase, and hcp Co above bcc.", "r²SCAN puts the magnetic metals Cr, Fe and Co too low in energy beside many of their compounds, so one that has been made can seem unstable, most of all where that element is among its competing phases.", "The gap in r²SCAN is typically 20 to 30% too narrow, by our tests."], "caution": "The crystal's structure or ground state is in some doubt; see the notes after the results.", "structure": {"cell": {"a": 4.615, "b": 13.641, "c": 6.997, "beta": 101.57}, "sites": [["Fe", "2a", 0, 0, 0], ["Fe", "4e", 0.1426, 0.1695, 0.3812], ["P", "4e", 0.0725, 0.7249, 0.8644], ["P", "4e", 0.1961, 0.5535, 0.2506], ["P", "4e", 0.2636, 0.6129, 0.6953], ["P", "4e", 0.3455, 0.1072, 0.1465], ["P", "4e", 0.3686, 0.056, 0.5706], ["P", "4e", 0.4927, 0.2195, 0.9686]], "relaxed_in": "r²SCAN", "starting_structure": "a calculated one from the Materials Project"}, "values": {"host_band_gap_eV": 2.04, "stable_charges": [0], "transition_levels": [], "formation_energy_with_fermi_level_at_valence_band_top_eV": {"0": 0.2}, "formation_energy_with_fermi_level_in_mid_gap_eV": 0.2, "growth_for_these_energies": {"favours_the_defect": "most", "chemical_potentials_from_elements_at_0_K_eV": {"As": 0.0, "P": -0.22}, "in_equilibrium_with": ["elemental As", "solid FeP₂ from the Materials Project"]}}, "ground_state": {"method": "r²SCAN", "program": "our DFT code", "energy_above_hull_meV_per_atom": 6, "magnetic_order": "none"}, "notes_on_the_results": {"notes": ["Charges from +2 to −2 were calculated, in a supercell of 120 atoms whose images lie 10.4 Å apart. There, at one mean-value k-point, away from Γ, VASP relaxed 17 defect structures with PBEsol, and then, with r²SCAN, the best at each charge that the defect held. A relaxation stops, often at its first step in the second functional, once it is predicted to gain under 4 meV more in the first or 8 meV in the second, and that gain is counted. One that runs out of steps may have up to 50 meV left. The size correction (after Kumagai and Oba) uses a static permittivity of 19 to 21 by axis. Of three sites it is on the one that is lowest at a charge of 0, by 0.20 and 0.33 eV in PBEsol. Its other charges were started only there, and on another site its levels may differ. Of the six sites that P has, only three were calculated.", "Aligned by the mean electrostatic potential, HSE06's valence-band top lies 0.50 eV below r²SCAN's, and its conduction-band bottom 0.32 eV above r²SCAN's, whose gap is 1.22 eV with the supercell's settings. Unless it is said below, a deep level stays put while those edges move, so its depth changes by that edge's shift.", "The defect is neutral at every Fermi level, with no level in the gap.", "At a charge of 0, it has 2 P at 2.31 to 2.34 Å and 2 Fe at 2.37 Å, where P had 2 P at 2.23 Å and 2 Fe at 2.32 Å.", "The remaining notes are on the crystal's structure and ground state.", "The crystal lies 6 meV per atom above another structure of this formula, a measured one (COD 1539808) in space group C2/c."]}, "run_times": {"this_property": ["Our DFT code, r²SCAN single point (30 atoms, 20 k-points): 12 s on 4 vCPUs (Intel Xeon 6975P-C).", "Our DFT code, HSE06 single point with band energies (30 atoms, 36 k-points, bands at 7 k-points): 5.0 min on 32 vCPUs (AMD EPYC).", "Our DFT code, r²SCAN single point with band energies (30 atoms, 56 k-points, bands at 4 k-points): 18 s on 4 vCPUs (AMD EPYC).", "Our DFT code, r²SCAN DFPT Γ-point phonons, permittivity and Born charges with their ground state (30 atoms, 56 k-points, further k-points of its own for the field's response): 2.9 min on 16 vCPUs (AMD EPYC).", "pydefect, finite-size charge corrections, 12 runs: 2 to 4 s each on 4 vCPUs (AMD EPYC), summing to 35 s.", "Its runs, timed or not, include those on the perfect crystal, and any on an element, but not those behind its hull of competing phases."]}}